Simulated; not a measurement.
{"formula": "Mn2Pd3O8", "space_group": "C2/m", "property": "electronic permittivity and Born charges", "method": {"name": "HSE06 perturbation theory, with the ions held, on the structure from r²SCAN+U (U = 1.7 eV on Mn), in its magnetic order", "program": "dft", "known_error": "In our tests of HSE06 on 15 magnetic insulators, beside four in which it gave no value or didn't finish, the electronic permittivity was typically 6% from the measured one, and no crystal's mean error was much over 10%, except in two compounds of Eu, whose values were 20 and 51% too high."}, "notes": ["The indices and the reflectance, at normal incidence, hold well below the gap and above the vibrations, and the polarisability is by Clausius and Mossotti's relation. A single permittivity is a mean over directions, and the single index and the reflectance follow from the mean electronic permittivity. The principal indices are listed lowest first, and the birefringence is their spread.", "Tensors have x along a and y in the plane of a and b, and a Born tensor is that of the atom at its site's listed position, with a row for each direction of the field. An element's sites are numbered in the structure's order.", "The structure's stability wasn't tested in HSE06.", "The remaining notes are on the crystal's structure and ground state.", "In our tests on oxides of divalent Mn or Ni, the gap in r²SCAN with a U was mostly too narrow, by up to 1.8 eV.", "r²SCAN+U can choose the wrong magnetic order, or give one to a crystal that really has none."], "caution": "Some of these results are doubtful; see the notes after them.", "structure": {"cell": {"a": 10.185, "b": 5.988, "c": 5.169, "beta": 104.13}, "sites": [["Mn", "4i", 0.2918, 0, 0.8887], ["Pd", "2a", 0, 0, 0], ["Pd", "4h", 0, 0.2523, 0.5], ["O", "4i", 0.1034, 0, 0.3825], ["O", "4i", 0.3948, 0, 0.6021], ["O", "8j", 0.1186, 0.2267, 0.8742]], "relaxed_in": "r²SCAN+U (U = 1.7 eV on Mn)", "starting_structure": "a calculated one from the Alexandria database"}, "values": {"electronic_permittivity": 7.21, "refractive_index": 2.69, "principal_refractive_indices": [2.359, 2.815, 2.855], "birefringence": 0.496, "reflectance_below_the_gap": 0.209, "electronic_polarisability_Å3_per_formula_unit": 24.6, "electronic_permittivity_tensor": [[5.65, 0, -0.46], [0, 7.92, 0], [-0.46, 0, 8.07]], "born_charges_e": [{"site": "Mn", "mean": 2.58, "tensor": [[3.35, 0, 0.27], [0, 2.09, 0], [0.41, 0, 2.28]]}, {"site": "Pd1", "mean": 3.14, "tensor": [[2.01, 0, -1.71], [0, 2.68, 0], [-1.91, 0, 4.72]]}, {"site": "Pd2", "mean": 3.42, "tensor": [[1.19, 0, -0.04], [0, 5.09, 0], [-0.03, 0, 3.98]]}, {"site": "O1", "mean": -2.09, "tensor": [[-0.87, 0, 0.49], [0, -2.94, 0], [0.35, 0, -2.48]]}, {"site": "O2", "mean": -1.62, "tensor": [[-1.26, 0, 0.5], [0, -2.61, 0], [0.73, 0, -1.0]]}, {"site": "O3", "mean": -1.92, "tensor": [[-1.71, -0.49, -0.19], [-0.75, -1.49, 0.25], [-0.25, 0.51, -2.57]]}]}, "ground_state": {"method": "r²SCAN+U", "program": "dft", "energy_above_hull_meV_per_atom": 116, "magnetic_order": "antiferromagnetic"}, "notes_on_the_results": {"notes": ["Where the gap without exact exchange is narrow or closed, as it is here, HSE06's electronic permittivity can be far off."]}, "run_times": {"this_property": ["HSE06 single point (13 atoms, 60 k-points, spin-polarised): 49 s on 16 vCPUs (Intel Xeon).", "HSE06 DFPT permittivity and Born charges with their ground state (13 atoms, 60 k-points, further k-points of its own for the field's response, spin-polarised): 8.9 min on 32 vCPUs (Intel Xeon).", "Together these used 5.0 vCPU-hours."]}}